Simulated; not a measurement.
{"material": "amorphous Zn₀.₉Hf₀.₁O₀.₈N₀.₂ on Ge", "family": "amorphous insulators on silicon, germanium and other cubic channels", "design": {"channel": "Ge", "host": "Zn", "guest": "Hf", "share": 0.1, "nitrogen": 0.2}, "what": "one periodic stack of amorphous Zn₀.₉Hf₀.₁O₀.₈N₀.₂ and Ge(001), with two interfaces", "formula": "Hf9Zn76Ge88N20O80", "method": "A stack is periodic, with two abrupt interfaces on Ge(001), and has no native oxide, interlayer, hydrogen or fixed charge. The insulator has just enough extra anions to take the electrons of the faces' cut bonds. The insulator was melted and quenched between the faces by the learned potential PET-MAD, with every mass set to 25 u, under restraints that keep the channel whole, its back bonds free of anions, the anions apart and the film unpolarised. Then r²SCAN relaxed it for up to about eight steps at one k-point, with the channel's inner planes held, and lined up the two sides by the potentials at their atoms. The insulator's edges are medians over 6 cells of the glass alone, which PET-MAD quenched and r²SCAN relaxed. They are from PBE0 with 1/ε∞ of exact exchange, in one snapshot of PET-MAD's zero-point and 300 K vibrations. The channel's edges are HSE06's at r²SCAN's lattice, with the valence edge raised as spin–orbit coupling raises r²SCAN's. The code is our DFT code, but for the channel's lattice and spin–orbit shift and the glass's ε∞, which are VASP's.", "check_against_measurements": {"summary": "This method failed its check, against internal photoemission from one group on 12 channels and photoemission from seven groups on silicon. Between channels, a change in the insulator's conduction edge over the channel's valence edge was 0.68 eV off (root mean square), where 0.5 was allowed and predicting no change gives 0.70. A change of insulator was 0.69 eV off for electrons, against 0.64, and 0.87 for holes, against 0.92. Without silica, both were about twice as far off as predicting no change. Against internal photoemission, the conduction edges of insulators other than silica lay 0.5 eV too low on silicon, on average, and 0.5 eV too high on germanium. Barriers for holes were 0.7 eV too high on average, and Al₂O₃'s and HfO₂'s on silicon 0.9 to 2.3 eV too high. Nine of the alloy channels weren't compared, SiGe among them. The channel's gap, which the barrier for electrons subtracts, is unchecked, as are the density, the permittivity and the bonds.", "properties": {}}, "caveats": ["The potential feels no long-range field, and it sets where the ions near the interface end up, and so the interface's dipole. Melting eight pairs again in r²SCAN moved their mean barriers by up to 0.7 eV, and the standard errors leave that out.", "A stack has a gap if r²SCAN gives it over 0.3 eV at its one k-point. The others are averaged in, and the mean is unsound if they are the majority.", "By our own rule, a cell is partly crystallised if its cations' strongest Bragg peak is over half a perfect crystal's. Glassy ones have 0.15 to 0.4 of it, and some lie between.", "The hybrid's gaps of these glasses can miss those of real films by about 2 eV either way. Silica's is 9.9 eV against a measured 8.9 (Afanas'ev and Stesmans, 2000)."], "this_stack": {"electron_barrier_ev": 0.073, "hole_barrier_ev": 1.835, "r2scan_gap_at_one_k_point_ev": 0.742}, "mean_of_all_stacks": {"electron_barrier_ev": 0.204, "hole_barrier_ev": 1.706, "percent_with_a_gap": 60.0}, "partly_crystallised": false, "strongest_bragg_peak_of_the_cations": 0.113, "mean_atom_of_the_channel_faces": {"bonds_to_insulator_anions": 2.0, "bonds_to_insulator_cations": 0.0, "bonds_along_the_face": 0.0, "share_with_under_four_bonds": 0.0}, "largest_force_left_ev_angstrom": 0.103, "quench_ps": 15.3, "structure_from_learned_potential": {"lattice_angstrom": [[11.361, 0.0, 0.0], [0.0, 11.361, 0.0], [0.0, 0.0, 34.834]], "sites_fractional": [["Ge", 0.0291, 0.021, 0.4094], ["Ge", 0.2425, 0.2304, 0.4095], ["Ge", 0.0273, 0.5146, 0.4081], ["Ge", 0.2277, 0.7267, 0.4087], ["Ge", 0.5194, 0.0132, 0.4119], ["Ge", 0.7357, 0.2302, 0.4131], ["Ge", 0.5064, 0.5184, 0.4095], ["Ge", 0.7354, 0.7278, 0.4072], ["Ge", 0.1331, 0.3731, 0.3681], ["Ge", 0.3799, 0.1199, 0.3692], ["Ge", 0.1289, 0.8754, 0.3683], ["Ge", 0.3733, 0.628, 0.3671], ["Ge", 0.6234, 0.3729, 0.3712], ["Ge", 0.8774, 0.125, 0.3705], ["Ge", 0.6273, 0.8753, 0.3689], ["Ge", 0.8806, 0.6194, 0.3682], ["Ge", 0.0002, 0.2516, 0.3281], ["Ge", 0.2529, 0.9992, 0.3273], ["Ge", 0.9997, 0.7517, 0.3277], ["Ge", 0.2527, 0.4992, 0.3265], ["Ge", 0.5007, 0.2499, 0.3282], ["Ge", 0.7526, 0.0003, 0.328], ["Ge", 0.5001, 0.7536, 0.3271], ["Ge", 0.7493, 0.497, 0.3282], ["Ge", 0.125, 0.125, 0.2854], ["Ge", 0.375, 0.375, 0.2854], ["Ge", 0.125, 0.625, 0.2854], ["Ge", 0.375, 0.875, 0.2854], ["Ge", 0.625, 0.125, 0.2854], ["Ge", 0.875, 0.375, 0.2854], ["Ge", 0.625, 0.625, 0.2854], ["Ge", 0.875, 0.875, 0.2854], ["Ge", 0.0, 0.0, 0.2446], ["Ge", 0.25, 0.25, 0.2446], ["Ge", 0.0, 0.5, 0.2446], ["Ge", 0.25, 0.75, 0.2446], ["Ge", 0.5, 0.0, 0.2446], ["Ge", 0.75, 0.25, 0.2446], ["Ge", 0.5, 0.5, 0.2446], ["Ge", 0.75, 0.75, 0.2446], ["Ge", 0.125, 0.375, 0.2038], ["Ge", 0.375, 0.125, 0.2038], ["Ge", 0.125, 0.875, 0.2038], ["Ge", 0.375, 0.625, 0.2038], ["Ge", 0.625, 0.375, 0.2038], ["Ge", 0.875, 0.125, 0.2038], ["Ge", 0.625, 0.875, 0.2038], ["Ge", 0.875, 0.625, 0.2038], ["Ge", 0.0, 0.25, 0.1631], ["Ge", 0.25, 0.0, 0.1631], ["Ge", 0.0, 0.75, 0.1631], ["Ge", 0.25, 0.5, 0.1631], ["Ge", 0.5, 0.25, 0.1631], ["Ge", 0.75, 0.0, 0.1631], ["Ge", 0.5, 0.75, 0.1631], ["Ge", 0.75, 0.5, 0.1631], ["Ge", 0.125, 0.125, 0.1223], ["Ge", 0.375, 0.375, 0.1223], ["Ge", 0.125, 0.625, 0.1223], ["Ge", 0.375, 0.875, 0.1223], ["Ge", 0.625, 0.125, 0.1223], ["Ge", 0.875, 0.375, 0.1223], ["Ge", 0.625, 0.625, 0.1223], ["Ge", 0.875, 0.875, 0.1223], ["Ge", 0.0001, 0.0005, 0.0781], ["Ge", 0.2464, 0.2581, 0.0801], ["Ge", 0.9971, 0.5021, 0.0784], ["Ge", 0.2543, 0.7511, 0.0825], ["Ge", 0.4927, 0.0059, 0.0825], ["Ge", 0.7551, 0.248, 0.0788], ["Ge", 0.4987, 0.496, 0.0804], ["Ge", 0.7557, 0.7485, 0.0825], ["Ge", 0.1242, 0.3798, 0.0357], ["Ge", 0.3787, 0.1392, 0.0406], ["Ge", 0.1523, 0.8892, 0.041], ["Ge", 0.3721, 0.6244, 0.0411], ["Ge", 0.6341, 0.3816, 0.039], ["Ge", 0.8709, 0.1204, 0.0329], ["Ge", 0.6223, 0.8753, 0.0483], ["Ge", 0.8729, 0.6315, 0.0371], ["Ge", 0.0216, 0.2332, 0.994], ["Ge", 0.2557, 0.0374, 0.9939], ["Ge", 0.0301, 0.7531, 0.006], ["Ge", 0.2289, 0.5357, 0.9957], ["Ge", 0.5249, 0.2376, 0.9996], ["Ge", 0.7104, 0.9966, 0.9986], ["Ge", 0.5247, 0.7336, 0.0077], ["Ge", 0.7197, 0.5322, 0.9951], ["O", 0.8766, 0.1028, 0.8477], ["Zn", 0.8892, 0.8317, 0.6707], ["O", 0.73, 0.4695, 0.8099], ["O", 0.6455, 0.4075, 0.8855], ["Zn", 0.6728, 0.3686, 0.5349], ["O", 0.7233, 0.8931, 0.9604], ["O", 0.8383, 0.2807, 0.5454], ["Hf", 0.5944, 0.7694, 0.9253], ["Zn", 0.4535, 0.593, 0.6238], ["Zn", 0.5748, 0.267, 0.9061], ["Zn", 0.7033, 0.621, 0.5861], ["O", 0.2897, 0.7725, 0.4541], ["Zn", 0.3531, 0.37, 0.9274], ["Zn", 0.8309, 0.3022, 0.9238], ["O", 0.2313, 0.1943, 0.8322], ["Zn", 0.3446, 0.1087, 0.6328], ["Hf", 0.9099, 0.352, 0.4925], ["O", 0.7233, 0.1766, 0.9123], ["Zn", 0.162, 0.4636, 0.5276], ["Zn", 0.0983, 0.8937, 0.6401], ["Zn", 0.6735, 0.2458, 0.7044], ["Zn", 0.1943, 0.6808, 0.6459], ["Zn", 0.3242, 0.8716, 0.6737], ["Zn", 0.0644, 0.657, 0.9185], ["Zn", 0.4677, 0.8631, 0.7464], ["Zn", 0.7299, 0.9407, 0.7915], ["O", 0.9914, 0.2564, 0.7778], ["O", 0.0354, 0.2208, 0.5039], ["N", 0.3157, 0.9772, 0.8444], ["O", 0.6395, 0.8556, 0.752], ["O", 0.4726, 0.4072, 0.6178], ["Hf", 0.7341, 0.0431, 0.8761], ["O", 0.9616, 0.9877, 0.5433], ["O", 0.3655, 0.2026, 0.6786], ["O", 0.4019, 0.4665, 0.8769], ["O", 0.4822, 0.2993, 0.9551], ["Zn", 0.9599, 0.1587, 0.5563], ["Zn", 0.4737, 0.7403, 0.5525], ["O", 0.2984, 0.5186, 0.9503], ["O", 0.1767, 0.5582, 0.6866], ["Zn", 0.2093, 0.8188, 0.7456], ["N", 0.3109, 0.0104, 0.9449], ["O", 0.1065, 0.0403, 0.8968], ["N", 0.6332, 0.0426, 0.8259], ["Zn", 0.9269, 0.1204, 0.7966], ["Zn", 0.9881, 0.3302, 0.7279], ["O", 0.6837, 0.6667, 0.8896], ["Zn", 0.6101, 0.8583, 0.4852], ["Zn", 0.4853, 0.038, 0.9366], ["O", 0.1111, 0.6357, 0.9807], ["Zn", 0.6361, 0.4228, 0.631], ["Zn", 0.2288, 0.7185, 0.562], ["O", 0.6345, 0.6112, 0.4205], ["Zn", 0.5701, 0.1386, 0.7878], ["Zn", 0.094, 0.6815, 0.4806], ["O", 0.5503, 0.2257, 0.7422], ["O", 0.422, 0.4531, 0.7121], ["Zn", 0.8605, 0.8824, 0.4815], ["Zn", 0.8644, 0.4703, 0.673], ["Zn", 0.8267, 0.733, 0.8652], ["O", 0.583, 0.9367, 0.8996], ["Zn", 0.5844, 0.5138, 0.7048], ["Hf", 0.2719, 0.0616, 0.7926], ["Zn", 0.6454, 0.7007, 0.7888], ["Zn", 0.0967, 0.407, 0.6526], ["Hf", 0.3016, 0.6124, 0.8937], ["Zn", 0.4341, 0.2372, 0.5491], ["O", 0.2359, 0.0459, 0.508], ["O", 0.785, 0.258, 0.4608], ["Hf", 0.2646, 0.1152, 0.887], ["Zn", 0.9665, 0.6324, 0.6119], ["O", 0.4707, 0.9478, 0.6935], ["O", 0.0976, 0.6957, 0.7671], ["N", 0.0752, 0.2664, 0.6866], ["Zn", 0.1204, 0.5716, 0.8273], ["Zn", 0.6466, 0.954, 0.6994], ["O", 0.238, 0.9905, 0.6467], ["Zn", 0.0641, 0.0356, 0.499], ["O", 0.5243, 0.6281, 0.8179], ["N", 0.1096, 0.7555, 0.6016], ["N", 0.12, 0.6262, 0.4294], ["O", 0.9001, 0.6717, 0.915], ["Zn", 0.3163, 0.3592, 0.841], ["Zn", 0.9852, 0.8205, 0.5615], ["Zn", 0.9997, 0.9764, 0.7263], ["N", 0.715, 0.8293, 0.6679], ["O", 0.3396, 0.8433, 0.5386], ["O", 0.0568, 0.862, 0.8323], ["N", 0.845, 0.7149, 0.5786], ["Zn", 0.3276, 0.9143, 0.4827], ["Zn", 0.074, 0.374, 0.9051], ["O", 0.9679, 0.7537, 0.5072], ["N", 0.721, 0.9798, 0.4999], ["O", 0.9001, 0.9687, 0.7736], ["O", 0.1538, 0.9803, 0.7583], ["O", 0.7643, 0.4958, 0.503], ["O", 0.4506, 0.1493, 0.8912], ["O", 0.4265, 0.0283, 0.7679], ["O", 0.3048, 0.2729, 0.4544], ["O", 0.4732, 0.3504, 0.8103], ["Zn", 0.3727, 0.6731, 0.7982], ["Zn", 0.8619, 0.8245, 0.9381], ["O", 0.152, 0.7976, 0.6914], ["Zn", 0.3369, 0.6116, 0.7106], ["Zn", 0.7794, 0.9994, 0.5492], ["Zn", 0.1186, 0.9137, 0.9321], ["O", 0.3666, 0.6117, 0.5772], ["Zn", 0.8875, 0.3954, 0.5835], ["O", 0.5982, 0.5865, 0.6544], ["Zn", 0.8121, 0.0427, 0.6487], ["Zn", 0.7769, 0.533, 0.9101], ["O", 0.441, 0.7181, 0.9051], ["N", 0.7313, 0.0121, 0.6012], ["O", 0.9546, 0.6215, 0.8255], ["Zn", 0.4472, 0.1054, 0.7157], ["Zn", 0.0421, 0.1358, 0.6539], ["Zn", 0.484, 0.9934, 0.8518], ["N", 0.5568, 0.2641, 0.5123], ["O", 0.6196, 0.1281, 0.4292], ["Zn", 0.2161, 0.8399, 0.8562], ["O", 0.7523, 0.7734, 0.455], ["O", 0.9984, 0.8574, 0.9683], ["Zn", 0.629, 0.5778, 0.4797], ["O", 0.5824, 0.7461, 0.5947], ["O", 0.1267, 0.1215, 0.9834], ["O", 0.8417, 0.9024, 0.8875], ["O", 0.22, 0.6182, 0.5139], ["O", 0.703, 0.3916, 0.6821], ["O", 0.2424, 0.3823, 0.6249], ["N", 0.9278, 0.488, 0.7268], ["Zn", 0.344, 0.4417, 0.5798], ["N", 0.9559, 0.4645, 0.6266], ["N", 0.6245, 0.6492, 0.976], ["O", 0.3798, 0.7106, 0.6606], ["O", 0.2097, 0.4438, 0.8072], ["Zn", 0.4202, 0.3421, 0.7566], ["Zn", 0.3696, 0.6341, 0.4818], ["Zn", 0.9867, 0.9816, 0.8636], ["Zn", 0.8742, 0.617, 0.5278], ["O", 0.9914, 0.962, 0.4549], ["O", 0.2813, 0.2262, 0.759], ["O", 0.7294, 0.0982, 0.6938], ["O", 0.9429, 0.6757, 0.6669], ["Zn", 0.5645, 0.7584, 0.6539], ["O", 0.7094, 0.4538, 0.5826], ["Hf", 0.9582, 0.7802, 0.7929], ["Zn", 0.801, 0.5002, 0.7612], ["Zn", 0.7411, 0.836, 0.606], ["N", 0.2687, 0.3302, 0.5427], ["N", 0.3585, 0.7364, 0.7489], ["Zn", 0.3317, 0.8336, 0.9385], ["Zn", 0.2177, 0.2239, 0.7081], ["N", 0.4675, 0.5035, 0.4603], ["O", 0.5921, 0.0977, 0.9804], ["O", 0.2266, 0.2853, 0.9036], ["O", 0.5331, 0.7112, 0.5012], ["Zn", 0.3744, 0.3695, 0.6621], ["Zn", 0.1443, 0.3016, 0.7913], ["Zn", 0.4549, 0.3423, 0.4759], ["Zn", 0.7395, 0.7382, 0.7158], ["O", 0.9923, 0.4733, 0.5297], ["Zn", 0.5774, 0.0555, 0.5937], ["O", 0.1377, 0.5276, 0.8886], ["O", 0.0579, 0.1735, 0.6003], ["Zn", 0.3288, 0.0019, 0.5549], ["Zn", 0.1777, 0.2727, 0.586], ["O", 0.7747, 0.4455, 0.9574], ["O", 0.1359, 0.1255, 0.427], ["O", 0.2649, 0.6734, 0.8396], ["O", 0.9038, 0.7613, 0.7358], ["Zn", 0.2142, 0.2228, 0.4997], ["Hf", 0.0333, 0.6369, 0.7147], ["Zn", 0.8704, 0.4763, 0.8399], ["N", 0.9687, 0.9855, 0.67], ["O", 0.9865, 0.2906, 0.9487], ["Zn", 0.6524, 0.1342, 0.4908], ["O", 0.9088, 0.4086, 0.8866], ["O", 0.4776, 0.9522, 0.4568], ["N", 0.196, 0.7704, 0.9111], ["N", 0.4244, 0.1054, 0.5848], ["O", 0.6742, 0.6039, 0.7418], ["Hf", 0.568, 0.4691, 0.8392], ["O", 0.472, 0.8316, 0.9709], ["O", 0.7833, 0.7795, 0.8125], ["O", 0.972, 0.4317, 0.4468]]}, "structure_after_r2scan": {"lattice_angstrom": [[11.361, 0.0, 0.0], [0.0, 11.361, 0.0], [0.0, 0.0, 34.834]], "sites_fractional": [["Ge", 0.0242, 0.0185, 0.4077], ["Ge", 0.2376, 0.2282, 0.4077], ["Ge", 0.0262, 0.5144, 0.407], ["Ge", 0.2262, 0.7288, 0.4083], ["Ge", 0.5149, 0.0107, 0.4105], ["Ge", 0.7302, 0.229, 0.4106], ["Ge", 0.5032, 0.5182, 0.4073], ["Ge", 0.7316, 0.7256, 0.4054], ["Ge", 0.1306, 0.3733, 0.3674], ["Ge", 0.3768, 0.1188, 0.3682], ["Ge", 0.1268, 0.8748, 0.3676], ["Ge", 0.3705, 0.6294, 0.3664], ["Ge", 0.6195, 0.3727, 0.3701], ["Ge", 0.8741, 0.1247, 0.3695], ["Ge", 0.6248, 0.8739, 0.3681], ["Ge", 0.8787, 0.6184, 0.3679], ["Ge", 0.9993, 0.2506, 0.3272], ["Ge", 0.2508, 0.9979, 0.3262], ["Ge", 0.9986, 0.7497, 0.3269], ["Ge", 0.2517, 0.4987, 0.3258], ["Ge", 0.4994, 0.2481, 0.3271], ["Ge", 0.7511, 0.9991, 0.327], ["Ge", 0.4987, 0.7523, 0.3261], ["Ge", 0.748, 0.4967, 0.3274], ["Ge", 0.125, 0.125, 0.2854], ["Ge", 0.375, 0.375, 0.2854], ["Ge", 0.125, 0.625, 0.2854], ["Ge", 0.375, 0.875, 0.2854], ["Ge", 0.625, 0.125, 0.2854], ["Ge", 0.875, 0.375, 0.2854], ["Ge", 0.625, 0.625, 0.2854], ["Ge", 0.875, 0.875, 0.2854], ["Ge", 0.0, 0.0, 0.2446], ["Ge", 0.25, 0.25, 0.2446], ["Ge", 0.0, 0.5, 0.2446], ["Ge", 0.25, 0.75, 0.2446], ["Ge", 0.5, 0.0, 0.2446], ["Ge", 0.75, 0.25, 0.2446], ["Ge", 0.5, 0.5, 0.2446], ["Ge", 0.75, 0.75, 0.2446], ["Ge", 0.125, 0.375, 0.2038], ["Ge", 0.375, 0.125, 0.2038], ["Ge", 0.125, 0.875, 0.2038], ["Ge", 0.375, 0.625, 0.2038], ["Ge", 0.625, 0.375, 0.2038], ["Ge", 0.875, 0.125, 0.2038], ["Ge", 0.625, 0.875, 0.2038], ["Ge", 0.875, 0.625, 0.2038], ["Ge", 0.0, 0.25, 0.1631], ["Ge", 0.25, 0.0, 0.1631], ["Ge", 0.0, 0.75, 0.1631], ["Ge", 0.25, 0.5, 0.1631], ["Ge", 0.5, 0.25, 0.1631], ["Ge", 0.75, 0.0, 0.1631], ["Ge", 0.5, 0.75, 0.1631], ["Ge", 0.75, 0.5, 0.1631], ["Ge", 0.125, 0.125, 0.1223], ["Ge", 0.375, 0.375, 0.1223], ["Ge", 0.125, 0.625, 0.1223], ["Ge", 0.375, 0.875, 0.1223], ["Ge", 0.625, 0.125, 0.1223], ["Ge", 0.875, 0.375, 0.1223], ["Ge", 0.625, 0.625, 0.1223], ["Ge", 0.875, 0.875, 0.1223], ["Ge", 0.9983, 0.0013, 0.0785], ["Ge", 0.2456, 0.2572, 0.0801], ["Ge", 0.9962, 0.5022, 0.0788], ["Ge", 0.2532, 0.752, 0.0824], ["Ge", 0.4931, 0.0049, 0.0829], ["Ge", 0.7535, 0.2483, 0.0788], ["Ge", 0.4972, 0.4953, 0.0806], ["Ge", 0.7547, 0.7485, 0.0826], ["Ge", 0.1202, 0.3776, 0.0356], ["Ge", 0.3734, 0.1328, 0.0405], ["Ge", 0.1464, 0.8877, 0.0407], ["Ge", 0.3701, 0.6237, 0.0408], ["Ge", 0.6292, 0.3783, 0.0384], ["Ge", 0.8671, 0.1186, 0.0324], ["Ge", 0.619, 0.8722, 0.0479], ["Ge", 0.8684, 0.6279, 0.0367], ["Ge", 0.0166, 0.2316, 0.9938], ["Ge", 0.2478, 0.0333, 0.9936], ["Ge", 0.0251, 0.7498, 0.0065], ["Ge", 0.2251, 0.5329, 0.9963], ["Ge", 0.5179, 0.2323, 0.9995], ["Ge", 0.7043, 0.9934, 0.9982], ["Ge", 0.5224, 0.7315, 0.0072], ["Ge", 0.7151, 0.5283, 0.9948], ["O", 0.8664, 0.0915, 0.8455], ["Zn", 0.8837, 0.8235, 0.6689], ["O", 0.7132, 0.4574, 0.8087], ["O", 0.6318, 0.3951, 0.884], ["Zn", 0.6654, 0.3609, 0.5311], ["O", 0.7174, 0.8926, 0.9594], ["O", 0.8298, 0.2728, 0.542], ["Hf", 0.5896, 0.7621, 0.9243], ["Zn", 0.4463, 0.5861, 0.6232], ["Zn", 0.5639, 0.2558, 0.9054], ["Zn", 0.6961, 0.6073, 0.5918], ["O", 0.2873, 0.774, 0.4536], ["Zn", 0.3435, 0.3614, 0.9277], ["Zn", 0.8194, 0.2983, 0.9231], ["O", 0.2169, 0.1829, 0.8315], ["Zn", 0.3496, 0.1118, 0.6316], ["Hf", 0.9057, 0.3483, 0.4905], ["O", 0.7159, 0.1696, 0.9112], ["Zn", 0.155, 0.4581, 0.5261], ["Zn", 0.1031, 0.8995, 0.6345], ["Zn", 0.6617, 0.2297, 0.7045], ["Zn", 0.1504, 0.6814, 0.6492], ["Zn", 0.336, 0.865, 0.6628], ["Zn", 0.0591, 0.6527, 0.9204], ["Zn", 0.4521, 0.8623, 0.7445], ["Zn", 0.7071, 0.9322, 0.7909], ["O", 0.9789, 0.2369, 0.7755], ["O", 0.0303, 0.216, 0.5014], ["N", 0.3039, 0.9686, 0.8439], ["O", 0.6236, 0.848, 0.7507], ["O", 0.4549, 0.4044, 0.6195], ["Hf", 0.7244, 0.036, 0.8751], ["O", 0.957, 0.98, 0.5413], ["O", 0.3437, 0.1949, 0.6782], ["O", 0.3898, 0.4571, 0.8756], ["O", 0.4731, 0.291, 0.9548], ["Zn", 0.9527, 0.1526, 0.5521], ["Zn", 0.4718, 0.7331, 0.5511], ["O", 0.2903, 0.5109, 0.9503], ["O", 0.166, 0.5622, 0.6899], ["Zn", 0.1985, 0.8133, 0.7398], ["N", 0.3019, 0.0022, 0.9447], ["O", 0.0959, 0.0325, 0.8968], ["N", 0.6215, 0.0414, 0.8252], ["Zn", 0.913, 0.0997, 0.7939], ["Zn", 0.9657, 0.3106, 0.7265], ["O", 0.6791, 0.6594, 0.8891], ["Zn", 0.606, 0.8538, 0.4837], ["Zn", 0.4774, 0.0288, 0.9369], ["O", 0.1069, 0.6321, 0.9815], ["Zn", 0.6209, 0.3998, 0.6267], ["Zn", 0.2264, 0.7083, 0.5617], ["O", 0.6329, 0.6075, 0.4183], ["Zn", 0.5481, 0.1573, 0.7933], ["Zn", 0.0874, 0.6774, 0.4795], ["O", 0.5384, 0.2224, 0.7416], ["O", 0.4099, 0.4491, 0.7102], ["Zn", 0.8568, 0.8787, 0.4797], ["Zn", 0.84, 0.4457, 0.6706], ["Zn", 0.8203, 0.728, 0.864], ["O", 0.574, 0.9286, 0.8986], ["Zn", 0.5732, 0.5038, 0.6987], ["Hf", 0.259, 0.054, 0.7915], ["Zn", 0.63, 0.6889, 0.7879], ["Zn", 0.0764, 0.3944, 0.6487], ["Hf", 0.2944, 0.6053, 0.8937], ["Zn", 0.4293, 0.2268, 0.5448], ["O", 0.2307, 0.0399, 0.5103], ["O", 0.7829, 0.2579, 0.4574], ["Hf", 0.2541, 0.1048, 0.8863], ["Zn", 0.9552, 0.624, 0.6103], ["O", 0.4597, 0.9539, 0.6915], ["O", 0.0832, 0.6963, 0.7628], ["N", 0.0576, 0.2581, 0.6845], ["Zn", 0.1044, 0.5619, 0.8312], ["Zn", 0.6332, 0.9486, 0.6968], ["O", 0.259, 0.9669, 0.6216], ["Zn", 0.0637, 0.0254, 0.4979], ["O", 0.5099, 0.612, 0.8168], ["N", 0.1007, 0.7473, 0.5985], ["N", 0.1183, 0.6274, 0.4278], ["O", 0.8958, 0.6698, 0.9149], ["Zn", 0.2932, 0.3473, 0.8439], ["Zn", 0.9787, 0.8112, 0.56], ["Zn", 0.9984, 0.978, 0.7228], ["N", 0.7134, 0.8249, 0.6672], ["O", 0.336, 0.8352, 0.5384], ["O", 0.0439, 0.8518, 0.8313], ["N", 0.8347, 0.7037, 0.5775], ["Zn", 0.3266, 0.9126, 0.4854], ["Zn", 0.0631, 0.3688, 0.9055], ["O", 0.9592, 0.747, 0.5057], ["N", 0.7168, 0.977, 0.4969], ["O", 0.8912, 0.9507, 0.7689], ["O", 0.1437, 0.9774, 0.7554], ["O", 0.7587, 0.4907, 0.5007], ["O", 0.4394, 0.1393, 0.8913], ["O", 0.4141, 0.0266, 0.768], ["O", 0.2967, 0.2692, 0.4529], ["O", 0.4638, 0.3246, 0.8094], ["Zn", 0.3588, 0.6663, 0.7975], ["Zn", 0.8562, 0.8223, 0.9378], ["O", 0.1798, 0.8238, 0.6832], ["Zn", 0.3292, 0.6134, 0.7092], ["Zn", 0.7746, 0.9977, 0.5464], ["Zn", 0.1161, 0.9067, 0.9325], ["O", 0.3661, 0.6027, 0.5751], ["Zn", 0.8761, 0.3893, 0.5803], ["O", 0.6124, 0.5733, 0.6473], ["Zn", 0.8062, 0.0318, 0.6474], ["Zn", 0.7791, 0.5327, 0.9102], ["O", 0.4357, 0.7066, 0.9056], ["N", 0.7296, 0.0072, 0.5989], ["O", 0.9409, 0.6138, 0.8242], ["Zn", 0.4318, 0.1053, 0.7169], ["Zn", 0.0226, 0.1334, 0.65], ["Zn", 0.4732, 0.9876, 0.8511], ["N", 0.5492, 0.2593, 0.5077], ["O", 0.6152, 0.1269, 0.4264], ["Zn", 0.2042, 0.8301, 0.8552], ["O", 0.7491, 0.7702, 0.4531], ["O", 0.9934, 0.8517, 0.9681], ["Zn", 0.6235, 0.5735, 0.478], ["O", 0.5795, 0.7455, 0.593], ["O", 0.1264, 0.1262, 0.9822], ["O", 0.8319, 0.895, 0.8866], ["O", 0.2139, 0.6114, 0.512], ["O", 0.6829, 0.3712, 0.6784], ["O", 0.2255, 0.3773, 0.6237], ["N", 0.9001, 0.466, 0.7244], ["Zn", 0.3367, 0.434, 0.5784], ["N", 0.9356, 0.4581, 0.6256], ["N", 0.6212, 0.6463, 0.9757], ["O", 0.4044, 0.7034, 0.6621], ["O", 0.1886, 0.4319, 0.8094], ["Zn", 0.4063, 0.338, 0.7547], ["Zn", 0.3637, 0.6325, 0.48], ["Zn", 0.9779, 0.9731, 0.8632], ["Zn", 0.8631, 0.6116, 0.5267], ["O", 0.9887, 0.9575, 0.4531], ["O", 0.2662, 0.222, 0.7581], ["O", 0.7283, 0.0872, 0.6933], ["O", 0.966, 0.6803, 0.6666], ["Zn", 0.5709, 0.7464, 0.652], ["O", 0.6975, 0.4401, 0.5799], ["Hf", 0.9426, 0.7746, 0.7907], ["Zn", 0.7739, 0.4891, 0.7588], ["Zn", 0.7348, 0.832, 0.6006], ["N", 0.2632, 0.3252, 0.5409], ["N", 0.3466, 0.7336, 0.7489], ["Zn", 0.3277, 0.8245, 0.9384], ["Zn", 0.1969, 0.216, 0.7084], ["N", 0.462, 0.5027, 0.4578], ["O", 0.5861, 0.0935, 0.9802], ["O", 0.2194, 0.2806, 0.9003], ["O", 0.5287, 0.7077, 0.4991], ["Zn", 0.3514, 0.3661, 0.6626], ["Zn", 0.1268, 0.2902, 0.7918], ["Zn", 0.4465, 0.3413, 0.4729], ["Zn", 0.7196, 0.7322, 0.7155], ["O", 0.9841, 0.4662, 0.5302], ["Zn", 0.5763, 0.0549, 0.5919], ["O", 0.1278, 0.5213, 0.89], ["O", 0.044, 0.1749, 0.5975], ["Zn", 0.3108, 0.9818, 0.5648], ["Zn", 0.1716, 0.2648, 0.5834], ["O", 0.7679, 0.4423, 0.9565], ["O", 0.1321, 0.1221, 0.4242], ["O", 0.2524, 0.6623, 0.8396], ["O", 0.8783, 0.7263, 0.7367], ["Zn", 0.2093, 0.2142, 0.4986], ["Hf", 0.0093, 0.6104, 0.7174], ["Zn", 0.8535, 0.4683, 0.8382], ["N", 0.9688, 0.9767, 0.6664], ["O", 0.9771, 0.2864, 0.9482], ["Zn", 0.644, 0.1286, 0.4878], ["O", 0.8967, 0.4054, 0.8856], ["O", 0.4739, 0.952, 0.4558], ["N", 0.1913, 0.7626, 0.9111], ["N", 0.4254, 0.1048, 0.5827], ["O", 0.6496, 0.5935, 0.7393], ["Hf", 0.5512, 0.4525, 0.8384], ["O", 0.4687, 0.828, 0.9701], ["O", 0.7676, 0.7725, 0.8114], ["O", 0.9736, 0.4328, 0.4464]]}, "definitions": "The barrier for holes is the channel's valence edge less the insulator's, and that for electrons is the insulator's conduction edge less the channel's. By our own rule, the glass's valence edge passes over one filled level for every 20 anions, which in oxides usually puts it 0.2 to 0.7 eV under the highest, and with nitrogen can put it further. Its conduction edge passes over up to as many empty levels that are spread over fewer than ten atoms.", "run_times": ["r²SCAN and HSE06 on the channel's crystal in our DFT code (8 atoms): 44 s on 16 vCPUs (Intel Xeon).", "melt, quench and vibrations of the glass with PET-MAD, 6 runs (140 atoms): 2,527 to 3,465 s each on 4 vCPUs (AMD EPYC).", "r²SCAN relaxation of the glass in our DFT code, 6 runs (140 atoms): 494 to 1,724 s each on 16 vCPUs (AMD EPYC, Intel Xeon).", "levels of the glass in our DFT code, once with HSE06 and twice with dielectric-dependent PBE0, 6 runs (140 atoms): 813 to 2,065 s each on 16 vCPUs (AMD EPYC, Intel Xeon).", "melt and quench of the insulator on the channel with PET-MAD, 10 runs (273 atoms): 650 to 1,771 s each on 16 vCPUs (AMD EPYC, Intel Xeon).", "r²SCAN relaxation of the stack in our DFT code, 10 runs (273 atoms): 376 to 1,138 s each on 16 vCPUs (Intel Xeon)."]}